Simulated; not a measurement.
{"formula": "InAlAs2", "space_group": "P-4m2", "property": "vacancy", "of": {"defect": "In vacancy", "charge": 0}, "method": {"name": "r²SCAN+rVV10 supercell, relaxed in a fixed cell", "program": "dft", "known_error": "In 25 pure metals the vacancy's energy was 0.3 eV from the measured one on average and up to 1.1 eV off, and five vacancies other than O's in compounds with a gap were 0.2 to 1.1 eV too low; no alloy or metallic compound was checked, and of magnetic compounds only two oxides, whose O vacancies were 0.3 and 0.9 eV too high."}, "notes": ["It is in a supercell of 64 atoms that repeats every 11.7 Å.", "In the compound the chemical potential of In is at most its element's, and wherever it is lower, the vacancy costs less by as much.", "The search can miss a lower form, in which a neighbouring anion moves into the empty site. Our studies of charges, which also began from that form, put 8 of 47 such vacancies 0.3 to 1.2 eV lower when neutral.", "Only the neutral defect was calculated, though in a crystal with a gap a charged one may cost less.", "The remaining notes are on the crystal's structure and ground state.", "The gap in r²SCAN+rVV10 is typically 20 to 30% too narrow, by our tests."], "caution": "Some of these results are doubtful; see the notes after them.", "structure": {"cell": {"a": 4.144, "c": 5.875}, "sites": [["In", "1a", 0, 0, 0], ["Al", "1c", 0.5, 0.5, 0.5], ["As", "2g", 0, 0.5, 0.2714]], "relaxed_in": "r²SCAN+rVV10", "starting_structure": "a calculated one, made by putting other elements into a structure from the Materials Project or the Crystallography Open Database and relaxing it with the learned potential PET-OMat"}, "values": {"formation_energy_with_its_atom_put_in_its_element_eV": 4.04, "the_same_with_no_atom_moved_eV": 4.3, "element_as": "fcc In (space group Fm-3m)", "change_of_net_moment_muB": null}, "ground_state": {"method": "r²SCAN+rVV10", "program": "dft", "energy_above_hull_meV_per_atom": 12, "magnetic_order": "none"}, "notes_on_the_results": {"notes": ["The energy with no atom moved is rough, since it adds the gain by relaxing as found on the relaxation's coarser k-points.", "Relaxing moves the nearest atoms: 4 As by 0.27 Å inwards.", "It has a moment of 2.59 μB. This cell's electrons don't divide between the spins in whole numbers, as a lone defect's would, so its moment is unsure. The crystal's gap in r²SCAN+rVV10 is 1.24 eV, and the vacancy leaves 3.0 empty states about 0.2 eV above the valence band.", "The final run's finer k-points raised the vacancy's energy by 0.18 eV, which is included. A learned potential (PET-OMat) gave DFT its first guess, and found no other low minimum by pushing the atoms around this vacancy. Two further starting structures for DFT had a new bond between two of the vacancy's anions. Those gave no clearly lower form.", "The remaining notes are on the crystal's structure and ground state.", "Another structure of this formula, one from Alexandria in space group I-42d, lies 12 meV per atom below the crystal."]}, "run_times": {"this_property": ["The learned potential PET-OMat, relaxations of a supercell with a vacancy (63 atoms, 1 defect position): 40 s on 16 vCPUs (AMD EPYC).", "r²SCAN+rVV10 relaxation in a fixed cell, 7 runs (4 k-points): from 29 s (63 atoms, 5 steps) to 70 s (63 atoms, spin-polarised, 4 steps) on 16 vCPUs (AMD EPYC), summing to 6.0 min.", "r²SCAN+rVV10 single point, 14 runs (63 atoms, spin-polarised): from 34 s (4 k-points) to 1.7 min (3×3×3 k-mesh) on 16 vCPUs (AMD EPYC), summing to 11 min.", "r²SCAN+rVV10 single point, 2 runs (4 atoms): 8 s (64 k-points) and 8 s (432 k-points) on 4 vCPUs.", "Together these used 4.9 vCPU-hours.", "Its runs, timed or not, include those on the perfect crystal, but not any shared ones behind its element's energy."]}}